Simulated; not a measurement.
{"material": "amorphous SiO₂/largely crystalline HfO₂ with an oxide layer of Al, at 10.9×10¹⁴ cations/cm²", "family": "thinner and thicker dipole layers between amorphous silica and largely crystalline hafnia", "design": {"dopant": "Al", "codopant": null, "share": 50, "cations": 12}, "added_cations_1e14_per_cm2": {"Al": 10.88}, "method": "Learned potentials made this structure. NEP89 quenched the two films, and PET-MAD relaxed them, and then, with every mass set to 25 u, melted the middle of the stack at 5000 K, held it at 3200 K for 4.5 ps, cooled it to 1400 K in 9 ps and then to 100 K, and relaxed it. r²SCAN at 500 eV (PAW, Γ point, dipole correction) then relaxed it for up to 12 steps, towards 0.12 eV/Å. Atoms tagged 0 stayed where the potentials put them, and those tagged 2 moved as one body. The undoped stacks' and crystalline oxides' values were calculated beforehand in the DFT code, with the same PAW files. A threshold shift is the vacuum step of a blank, which is the same stack with a layer of HfO₂, less this stack's. The blank's layer has as many cations as this one. What HSE06 adds to the blank is taken from a blank with eight. No cell was tested for whether bonds still join the silica to the hafnia.", "check_against_measurements": "At this dose the method failed its check. With La, Al and Y, mean shifts from the blank were 0.37 V off, where predicting no shift gives 0.29, though the three came out in the measured order. From the stack with no layer, which wasn't the check's zero, they were 0.20 V off. The measured values were interpolated or scaled from other doses, and the other elements and quantities are unchecked at this one. Measured with Al alone, in other stacks: +40 mV for each 10¹⁴/cm² (Suarez-Segovia et al., IEEE Electron Device Letters), and +0.12 V for 0.56 nm of its oxide (Zheng et al., IEEE Transactions on Electron Devices, 2022).", "limits": "There is no silicon channel, gate metal or fixed charge, and the layer was put at the interface by hand. The potentials have no explicit long-range electrostatics. PET-MAD's energies favour large dipoles more than r²SCAN's do, so it probably exaggerates differences between layers. The slab's free faces can set its gap. The melt's height is fixed by an assumed volume for each oxide, which the added thickness mostly repeats.", "note": "This is one small glass. Its step scatters from glass to glass by 0.6 to 1.2 V, depending on the layer, so only the mean of many is a prediction. A state's shares are as the DFT code divides it among the atoms, and another division would give other shares.", "zero_of_the_shifts": "The blank only adds HfO₂ to HfO₂, which should shift nothing, yet its vacuum step lies 0.41 ± 0.05 V from that of the stack with no layer, for an unknown cause. So the zero of these shifts is unsure by about that much, and those from the blank were mostly more negative than the measured ones.", "threshold_shift_of_all_cells_V": {"mean": 0.295, "standard_error": 0.088, "cells": 125, "mean_from_the_stack_with_no_layer": 0.718}, "r2SCAN": {"vacuum_step_hafnia_less_silica_eV": -0.626, "slab_gap_eV": 4.254, "highest_filled_state_shares": {"O": 0.96, "Si": 0.0, "Hf": 0.02, "Al": 0.02}, "lowest_empty_state_shares": {"O": 0.4, "Si": 0.0, "Hf": 0.59, "Al": 0.01}, "threshold_shift_V": -1.461, "largest_force_left_eV_per_angstrom": 0.115, "dopants": {"Al": {"effective_coordination_number": 4.16, "oxygen_bond_angstrom": 1.794, "share_of_its_oxygens_on_Si": 0.38, "share_of_its_oxygens_on_Hf": 0.74}}, "Si_O_Si_bridges": 39, "oxygens_on_one_Si": 18, "O_O_bonds": 0}, "structure_from_the_learned_potentials": {"cell_angstrom": [10.5, 10.5, 30.0], "elements": "O O Si O Si O O O O O Si Si O O O O O O O Si O O Si O O O O O Si O O O O Si O Si O Si O O Si O O O Si O O O Si O Si Si Si Si Si O O O O O O O O O Si Si Si Si O Si O Si O O O Hf O O O O O O O Hf Hf O O O O O Hf Hf O O O O O O Hf Hf O O Hf O Hf O O Hf Hf O Hf Hf O O Hf O Hf O O Hf O O O O O O Hf O Hf O O Hf O O O Hf O Hf Hf O O Hf Hf O O O Al O O O Al O Al Al O Al O Al O O Al Al O Al Al Al Al O O O O O O O", "tags": "111011001000011111000100110010101011101010011011010000000011000001111111212212121112222111212211112111111221122112221222212122221122111211222112111111111111111111111111111111", "positions_angstrom": [[2.066, 1.552, 10.692], [10.046, 4.626, 9.636], [1.27, 0.724, 9.526], [2.556, 7.418, 8.953], [3.479, 9.346, 16.695], [7.444, 0.585, 13.052], [2.048, 0.667, 8.126], [3.734, 3.728, 6.192], [1.363, 9.694, 10.014], [0.396, 8.59, 7.908], [4.088, 7.032, 8.602], [5.14, 9.681, 7.073], [4.251, 5.845, 7.515], [8.72, 5.632, 19.656], [2.664, 7.962, 16.677], [1.37, 3.35, 12.433], [0.606, 7.457, 10.56], [9.013, 5.036, 12.022], [7.866, 5.01, 7.803], [4.957, 4.532, 6.876], [5.914, 10.472, 8.275], [8.167, 10.498, 9.647], [1.022, 4.642, 8.766], [4.654, 8.32, 7.812], [6.24, 2.96, 12.539], [6.36, 8.732, 10.335], [7.579, 8.41, 8.104], [7.849, 2.363, 8.542], [7.683, 9.548, 13.506], [9.134, 9.117, 6.031], [3.357, 10.158, 18.054], [1.551, 3.405, 7.854], [7.381, 4.347, 10.128], [1.189, 8.236, 9.256], [8.949, 9.338, 14.489], [8.732, 5.221, 10.441], [5.976, 6.834, 12.106], [7.139, 3.821, 8.622], [2.37, 2.643, 15.899], [9.204, 5.132, 5.66], [2.148, 1.884, 12.255], [6.347, 9.361, 5.998], [3.873, 10.435, 6.4], [2.127, 4.816, 9.91], [7.147, 7.645, 11.26], [7.524, 7.031, 5.917], [3.998, 4.979, 12.018], [0.302, 9.044, 15.981], [2.306, 0.413, 6.542], [10.297, 1.404, 9.389], [7.704, 5.474, 6.254], [7.001, 9.549, 9.098], [0.225, 5.644, 6.048], [2.143, 3.384, 6.312], [7.676, 8.526, 6.478], [5.615, 3.677, 8.093], [6.231, 4.824, 5.848], [2.024, 1.841, 5.809], [4.774, 6.496, 9.941], [8.467, 2.095, 11.189], [0.423, 7.21, 5.592], [0.58, 5.734, 7.641], [1.295, 9.807, 5.876], [1.266, 4.502, 5.483], [0.193, 8.676, 6.316], [4.482, 6.553, 11.53], [7.624, 2.152, 12.592], [8.697, 1.517, 9.682], [8.169, 6.758, 10.37], [6.452, 8.55, 15.897], [1.236, 5.833, 12.6], [2.48, 6.5, 17.242], [9.241, 6.831, 22.682], [1.962, 3.987, 19.709], [7.491, 9.584, 24.456], [5.744, 8.295, 24.076], [0.249, 1.019, 15.416], [2.246, 4.311, 22.493], [7.422, 9.565, 16.735], [3.995, 1.901, 24.515], [1.924, 5.555, 15.986], [3.628, 8.32, 20.25], [4.372, 3.256, 17.473], [9.248, 3.052, 24.08], [0.493, 0.467, 22.982], [5.749, 4.303, 22.496], [0.497, 1.901, 24.509], [4.241, 3.844, 14.687], [7.37, 7.391, 21.236], [8.518, 2.968, 13.699], [9.242, 8.296, 24.075], [6.211, 2.365, 17.274], [3.988, 9.585, 24.45], [7.492, 7.144, 24.503], [8.141, 1.621, 16.326], [7.383, 4.059, 16.6], [3.999, 2.927, 20.694], [7.638, 1.02, 20.883], [7.493, 5.712, 22.976], [7.659, 6.009, 17.836], [4.281, 0.463, 20.791], [0.697, 3.858, 17.427], [1.869, 7.429, 20.47], [0.431, 5.987, 20.879], [9.134, 7.407, 20.4], [3.99, 7.146, 24.502], [3.993, 4.341, 24.448], [4.329, 4.405, 19.298], [9.404, 0.003, 16.688], [0.489, 9.586, 24.447], [3.992, 5.714, 22.976], [3.64, 1.599, 14.808], [3.995, 5.863, 20.822], [7.497, 1.899, 24.517], [3.994, 0.467, 22.988], [0.495, 4.342, 24.444], [5.822, 1.766, 20.444], [5.747, 9.554, 22.498], [2.244, 6.834, 22.678], [5.748, 3.049, 24.083], [2.246, 1.581, 22.694], [8.067, 7.89, 18.707], [5.743, 6.828, 22.686], [0.347, 8.57, 20.3], [2.241, 9.557, 22.492], [9.245, 4.306, 22.493], [2.246, 3.053, 24.078], [5.746, 1.578, 22.701], [0.059, 4.687, 19.159], [9.349, 3.162, 19.416], [9.244, 1.582, 22.696], [7.495, 0.464, 22.989], [6.116, 3.333, 19.235], [10.127, 3.744, 15.273], [3.694, 2.233, 12.738], [2.242, 8.298, 24.072], [0.81, 1.562, 20.842], [5.538, 7.292, 20.457], [0.492, 5.716, 22.971], [7.498, 4.34, 24.451], [9.237, 9.557, 22.496], [10.262, 4.615, 13.371], [9.598, 1.344, 19.842], [0.494, 7.146, 24.498], [6.934, 7.058, 16.258], [1.842, 0.768, 13.357], [8.452, 3.116, 15.491], [6.18, 0.825, 18.598], [2.865, 10.236, 15.433], [6.407, 8.977, 14.323], [0.774, 2.275, 16.637], [4.975, 8.874, 16.419], [3.389, 4.167, 16.26], [1.172, 10.137, 14.665], [5.31, 1.433, 15.695], [4.764, 3.674, 13.02], [8.798, 10.347, 18.693], [2.209, 4.767, 11.61], [3.764, 5.558, 17.5], [1.615, 6.549, 18.61], [10.175, 8.017, 14.679], [1.461, 7.569, 12.115], [0.11, 1.215, 17.902], [2.208, 2.806, 20.991], [0.177, 5.151, 16.213], [7.219, 9.59, 18.53], [4.215, 9.806, 19.512], [0.925, 8.588, 13.503], [9.655, 5.828, 17.414], [5.913, 5.94, 19.046], [10.077, 6.232, 14.689], [8.017, 8.526, 12.293], [3.238, 7.469, 11.924], [5.781, 8.969, 19.327]]}, "structure_after_r2SCAN": {"cell_angstrom": [10.5, 10.5, 30.0], "elements": "O O Si O Si O O O O O Si Si O O O O O O O Si O O Si O O O O O Si O O O O Si O Si O Si O O Si O O O Si O O O Si O Si Si Si Si Si O O O O O O O O O Si Si Si Si O Si O Si O O O Hf O O O O O O O Hf Hf O O O O O Hf Hf O O O O O O Hf Hf O O Hf O Hf O O Hf Hf O Hf Hf O O Hf O Hf O O Hf O O O O O O Hf O Hf O O Hf O O O Hf O Hf Hf O O Hf Hf O O O Al O O O Al O Al Al O Al O Al O O Al Al O Al Al Al Al O O O O O O O", "tags": "111011001000011111000100110010101011101010011011010000000011000001111111212212121112222111212211112111111221122112221222212122221122111211222112111111111111111111111111111111", "positions_angstrom": [[2.13, 1.508, 10.67], [10.07, 4.574, 9.632], [1.289, 0.712, 9.527], [2.556, 7.418, 8.953], [3.886, 9.053, 16.585], [7.692, 0.453, 13.036], [2.048, 0.667, 8.126], [3.734, 3.728, 6.192], [1.355, 9.686, 10.012], [0.396, 8.59, 7.908], [4.088, 7.032, 8.602], [5.14, 9.681, 7.073], [4.251, 5.845, 7.515], [9.204, 5.262, 19.599], [3.036, 7.684, 16.591], [1.575, 3.262, 12.424], [0.651, 7.429, 10.554], [9.055, 5.046, 12.03], [7.866, 5.01, 7.803], [4.957, 4.532, 6.876], [5.914, 10.472, 8.275], [8.185, 10.498, 9.601], [1.022, 4.642, 8.766], [4.654, 8.32, 7.812], [6.431, 2.792, 12.491], [6.424, 8.73, 10.359], [7.579, 8.41, 8.104], [7.849, 2.363, 8.542], [8.004, 9.42, 13.464], [9.134, 9.117, 6.031], [3.816, 9.856, 17.958], [1.551, 3.405, 7.854], [7.405, 4.32, 10.134], [1.189, 8.236, 9.256], [9.315, 9.208, 14.381], [8.769, 5.184, 10.452], [6.13, 6.776, 12.051], [7.139, 3.821, 8.622], [2.913, 2.311, 15.949], [9.204, 5.132, 5.66], [2.348, 1.791, 12.236], [6.347, 9.361, 5.998], [3.873, 10.435, 6.4], [2.175, 4.807, 9.87], [7.276, 7.62, 11.208], [7.524, 7.031, 5.917], [4.175, 4.898, 11.95], [0.689, 8.844, 15.914], [2.306, 0.413, 6.542], [10.331, 1.393, 9.319], [7.704, 5.474, 6.254], [7.001, 9.549, 9.098], [0.225, 5.644, 6.048], [2.143, 3.384, 6.312], [7.676, 8.526, 6.478], [5.615, 3.677, 8.093], [6.231, 4.824, 5.848], [2.024, 1.841, 5.809], [4.857, 6.476, 9.887], [8.613, 2.05, 11.157], [0.423, 7.21, 5.592], [0.58, 5.734, 7.641], [1.295, 9.807, 5.876], [1.266, 4.502, 5.483], [0.193, 8.676, 6.316], [4.637, 6.488, 11.487], [7.828, 2.024, 12.583], [8.74, 1.505, 9.639], [8.234, 6.719, 10.267], [6.874, 8.263, 15.852], [1.404, 5.747, 12.489], [2.924, 6.216, 17.19], [9.786, 6.218, 22.572], [2.452, 3.568, 19.55], [8.036, 8.971, 24.345], [6.289, 7.682, 23.966], [0.693, 0.824, 15.421], [2.79, 3.698, 22.382], [7.863, 9.261, 16.687], [4.54, 1.288, 24.404], [2.35, 5.253, 15.952], [4.124, 7.879, 20.044], [4.909, 3.009, 17.383], [9.792, 2.44, 23.97], [1.038, -0.146, 22.871], [6.294, 3.69, 22.385], [1.042, 1.288, 24.399], [4.593, 3.638, 14.606], [7.886, 7.069, 21.177], [8.743, 2.828, 13.66], [9.787, 7.683, 23.964], [6.699, 2.046, 17.226], [4.533, 8.972, 24.34], [8.037, 6.531, 24.392], [8.592, 1.376, 16.268], [7.84, 3.791, 16.588], [4.496, 2.488, 20.542], [8.136, 0.537, 20.798], [8.038, 5.099, 22.865], [8.144, 5.718, 17.762], [4.811, -0.014, 20.708], [1.028, 3.492, 17.273], [2.388, 7.014, 20.456], [0.969, 5.531, 20.794], [9.642, 7.035, 20.355], [4.535, 6.533, 24.391], [4.538, 3.728, 24.337], [4.856, 4.035, 19.213], [9.837, -0.236, 16.66], [1.034, 8.974, 24.336], [4.536, 5.102, 22.865], [4.091, 1.368, 14.691], [4.522, 5.439, 20.751], [8.042, 1.286, 24.406], [4.538, -0.146, 22.878], [1.04, 3.729, 24.333], [6.325, 1.346, 20.377], [6.292, 8.941, 22.387], [2.789, 6.221, 22.568], [6.292, 2.437, 23.972], [2.791, 0.969, 22.583], [8.6, 7.566, 18.652], [6.288, 6.215, 22.575], [0.879, 8.168, 20.288], [2.785, 8.944, 22.382], [9.79, 3.694, 22.382], [2.791, 2.44, 23.968], [6.291, 0.965, 22.59], [0.528, 4.322, 19.062], [9.863, 2.773, 19.405], [9.789, 0.969, 22.586], [8.04, -0.148, 22.878], [6.633, 2.944, 19.183], [10.466, 3.621, 15.075], [3.909, 2.156, 12.61], [2.787, 7.685, 23.961], [1.36, 1.158, 20.752], [6.054, 6.916, 20.41], [1.037, 5.104, 22.86], [8.042, 3.727, 24.34], [9.782, 8.944, 22.385], [10.424, 4.56, 13.28], [10.11, 0.961, 19.836], [1.038, 6.533, 24.387], [7.381, 6.772, 16.183], [2.153, 0.621, 13.302], [8.887, 2.886, 15.445], [6.628, 0.455, 18.515], [3.296, 9.981, 15.325], [6.792, 8.754, 14.3], [1.361, 1.879, 16.715], [5.373, 8.528, 16.346], [3.865, 3.907, 16.216], [1.563, 9.955, 14.602], [5.739, 1.197, 15.59], [4.982, 3.571, 12.914], [9.266, 10.037, 18.626], [2.382, 4.656, 11.555], [4.233, 5.293, 17.43], [2.076, 6.206, 18.559], [10.513, 7.872, 14.62], [1.637, 7.473, 12.032], [0.648, 0.829, 17.927], [2.721, 2.387, 20.835], [0.605, 4.872, 16.122], [7.715, 9.241, 18.486], [4.715, 9.396, 19.37], [1.229, 8.475, 13.439], [10.135, 5.547, 17.361], [6.435, 5.579, 18.992], [10.403, 6.111, 14.645], [8.241, 8.458, 12.182], [3.403, 7.408, 11.875], [6.29, 8.573, 19.24]]}, "run_times": ["melt and quench of 2 cells with the learned potential PET-MAD, 64 runs (174 atoms): 3,056 to 6,190 s each on 4 vCPUs (AMD EPYC).", "r²SCAN relaxation, 128 runs (174 atoms): 103 to 1,002 s each on 16 vCPUs (AMD EPYC, Intel Xeon).", "HSE06 single point, 4 runs (174 atoms): 357 to 930 s each on 16 vCPUs (AMD EPYC, Intel Xeon)."]}